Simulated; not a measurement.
{"formula": "FrAuCl4", "space_group": "C2/c", "property": "refractive index and optical absorption", "method": {"name": "r²SCAN+rVV10 by independent particles, moved to HSE06's gap, without excitons, local fields, phonons or spin–orbit coupling", "program": "dft", "known_error": "In our tests on 54 crystals with direct gaps over 1.2 eV, it missed the refractive index measured below the gap by 3% on average, while Abbe numbers were about a quarter too high, and absorption near the edge was often only half the measured."}, "notes": ["If p, d or f levels of Au form a band edge, spin–orbit coupling mixes them, which can brighten a weak or forbidden transition, though not one that parity forbids.", "If this gap lies between the filled and the empty d levels of Au, excitations within that shell can absorb light far below it.", "The onsets share the error of HSE06's gap. In our one test on a compound with trivalent Cu, Ag or Au, the mixed-valent AgO, HSE06's gap was a few tenths of an eV narrower than the measured one, though it often overstates other metals' gaps between d levels.", "Coordinates of k are in the reciprocal axes of the conventional cell.", "The remaining notes are on the crystal's structure and ground state.", "Nearly all the compounds of Fr from which the hull is built are copies of like elements' compounds, so a missing competing phase is likelier than usual.", "In our tests on compounds of Rh, Ir, Pd, Pt or Au with oxygen or a halogen, the gap in r²SCAN+rVV10 was typically 30 to 50% narrower than HSE06's, which may itself be too wide."], "caution": "The crystal's structure or ground state is in some doubt; see the notes after the results.", "values": {"refractive_index_at_long_wavelengths": 1.92, "electronic_permittivity": 3.67, "refractive_index_at_589_nm": 2.0, "refractive_index_at_589_nm_by_polarisation": {"perpendicular to the ab plane": 1.83, "along b": 2.02, "along a": 2.15}, "birefringence_at_long_wavelengths": 0.256, "birefringence_at_589_nm": 0.324, "abbe_number": 12, "onset_of_direct_absorption_at_1_per_μm_eV": 3.16, "onset_above_band_gap_eV": 0.13, "onset_of_direct_absorption_at_10_per_μm_eV": 3.44, "direct_absorption_at_589_nm_per_μm": 0, "efficiency_of_an_ideal_solar_cell_0.5_μm_thick_by_direct_absorption_percent": 3.0}, "structure": {"cell": {"a": 13.452, "b": 6.272, "c": 9.427, "beta": 110.29}, "sites": [["Fr", "4e", 0, 0.1601, 0.25], ["Au", "4c", 0.25, 0.25, 0], ["Cl", "8f", 0.0764, 0.3452, 0.9461], ["Cl", "8f", 0.2237, 0.0441, 0.6301]], "relaxed_in": "r²SCAN+rVV10", "starting_structure": "a guess, made by putting other elements into another crystal's structure, with its cell estimated from like compounds, by learned potentials and a fit to DFT's volumes"}, "ground_state": {"method": "r²SCAN+rVV10", "program": "dft", "energy_above_hull_meV_per_atom": 0, "magnetic_order": "none"}, "notes_on_the_results": {"notes": ["Every transition is moved up by 1.03 eV, which makes the least direct gap 3.11 eV, as in HSE06. The band gap in HSE06 is 3.03 eV, and without phonons nothing is absorbed between the two.", "The transition across r²SCAN+rVV10's least direct gap, at the zone-boundary point k = (0.5, 0.5, −0.5), is forbidden or nearly so: its Kane energy 2|p|²/m is under 0.01 eV. The first transition at that point whose mean Kane energy is 1 eV or more lies 2.21 eV higher.", "The polarisations' onsets lie close together: their spread, from where one reaches 1 per μm to where all do, is 0.03 eV.", "Up to 10 eV, the mean ε₂, smoothed by 0.1 eV, has peaks of 3.1 at 4.2 eV, 4.7 at 5.9 eV and 1.9 at 8.2 eV.", "Sunlight (AM1.5G) offers 1.7 mA/cm² above the band gap of 3.03 eV, of which a film 500 nm thick on a mirror, with no reflection at its front, absorbs 1.2 by direct transitions. With only the radiative loss of a perfect absorber with that gap, a film's efficiency would be 3.0%.", "In hindsight, the test on AgO probably shows no error of HSE06's.", "The remaining notes are on the crystal's structure and ground state.", "The crystal's relaxation moved far from the starting structure."]}, "run_times": {"this_property": ["HSE06 single point with band energies (12 atoms, 30 k-points, bands at 5 k-points): 11 s on 32 vCPUs (AMD EPYC).", "r²SCAN+rVV10 single point with independent-particle optics, 2 runs (12 atoms, 60 k-points): 31 s (1 k-point for the optics, 24 empty bands) and 5.6 min (66 empty bands, k·p interpolation between the k-points) on 4 vCPUs (AMD EPYC).", "Together these used 30 vCPU-minutes."]}}